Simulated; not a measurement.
{"formula": "Sc2Pd8Si", "space_group": "Immm", "property": "plasma frequency and Fermi velocity", "method": {"name": "r²SCAN", "program": "Our DFT code and BoltzTraP2 26.3.1", "known_error": "In our tests on 28 metals, its plasma frequencies missed the measured ones by 13% in the median and were mostly too high, most of all in the magnets Fe and FeSn, at 1.7 and 2.6 times the measured."}, "notes": ["BoltzTraP2 interpolated the bands from 598 irreducible k-points. The sums over the Fermi surface are at 300 K, without spin–orbit coupling. The plasma frequency is Drude's, unscreened. All electrons are taken to have one mean free path λ, which isn't calculated. Correlations that make electrons heavier are left out."], "values": {"plasma_frequency_eV": 3.78, "rms_fermi_velocity_1e5_m_per_s": 5.62, "resistivity_times_mean_free_path_1e-16_ohm_m2": 20.3, "lowest_plasma_frequency_eV": 3.28, "highest_plasma_frequency_eV": 4.38, "resistivity_times_mean_free_path_along_best_axis_1e-16_ohm_m2": 15.2, "resistivity_times_mean_free_path_along_worst_axis_1e-16_ohm_m2": 27.2}, "structure": {"cell": {"a": 4.461, "b": 5.696, "c": 13.652}, "sites": [["Sc", "4i", 0, 0, 0.1888], ["Pd", "4g", 0, 0.2524, 0], ["Pd", "4j", 0.5, 0, 0.3135], ["Pd", "8l", 0, 0.257, 0.3675], ["Si", "2c", 0.5, 0.5, 0]], "relaxed_in": "r²SCAN", "starting_structure": "a calculated one from the Alexandria database"}, "ground_state": {"method": "r²SCAN", "program": "our DFT code", "energy_above_hull_meV_per_atom": 107, "magnetic_order": "none"}, "repeats": [{"of": "a sum over the Fermi surface", "report": ["Fermi surface at 300 K, on the structure that our DFT code relaxed, by BoltzTraP2 on VASP's bands in r²SCAN without spin–orbit coupling.", "The plasma frequency is 4.38 eV along a, 3.59 along c and 3.28 along b, with a root mean square of 3.78. The root-mean-square velocity is 5.62 × 10⁵ m/s. On its own k-mesh and at 300 K, this sum has 0.27 states per eV and atom at the Fermi level.", "With one mean free path for all electrons, the resistivity times that path is 15.2 × 10⁻¹⁶ Ω m² along a, 22.3 along c and 27.2 along b, with a harmonic mean of 20.3.", "Each run chooses its own uniform k-mesh, which here has 3,840 points, so part of any difference from another run may be the mesh's."], "run_times": {"this_calculation": ["BoltzTraP2, band interpolation and Boltzmann transport, 3 runs (11 atoms): from 4 s (5 bands, 93 irreducible k-points) to 9 s (5 bands, 598 irreducible k-points) on 4 vCPUs (Intel Xeon), summing to 20 s."]}}], "notes_on_the_results": {"notes": ["The plasma frequency is 4.38 eV along a, 3.59 along c and 3.28 along b, with a root mean square of 3.78. On their own k-mesh, these sums have 0.27 states per eV and atom at the Fermi level.", "The resistivity times λ is 15.2 × 10⁻¹⁶ Ω m² along a, 22.3 along c and 27.2 along b, with a harmonic mean of 20.3."]}, "run_times": {"this_property": ["Our DFT code, r²SCAN single point with band energies, 5 runs (11 atoms, 240 k-points): from 13 s (bands at 93 k-points) to 30 s (bands at 320 k-points) on 16 vCPUs (Intel Xeon), summing to 1.9 min.", "BoltzTraP2, band interpolation and Boltzmann transport, 3 runs (11 atoms): from 4 s (5 bands, 93 irreducible k-points) to 10 s (5 bands, 598 irreducible k-points) on 4 vCPUs (Intel Xeon), summing to 19 s.", "Together these used 31 vCPU-minutes."]}}